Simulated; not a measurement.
{"formula": "NiFe2O4", "space_group": "Imma", "property": "relaxed structure and ground state", "method": {"name": "rev-vdW-DF2", "program": "VASP 6.6.1", "in_general": "The crystal is relaxed with density functional theory in VASP, a plane-wave PAW code, using rev-vdW-DF2, a nonlocal van der Waals functional, with spin. DFT starts from a learned potential's guess (PET-MAD or PET-OMat) where that lies near the starting structure, and from the starting structure too where the guess goes far. A few collinear magnetic orders are tried wherever a moment survives, and the relaxation keeps the starting symmetry unless such an order lowers it. All this is at 0 K, for perfectly ordered crystals, without zero-point energy, spin–orbit coupling or a Hubbard U. VASP gives the energies, forces and stresses, and our own optimiser moves the atoms and the cell, with the stress corrected for the finite cutoff.", "caveats": ["This functional's exchange is a GGA's, which makes a magnetic insulator's gap far too narrow, or closes it. In our test rev-vdW-DF2 gave NiCl₂ 1.0 eV, where HSE06 gave 4.2.", "The ground state's runs didn't search the filling of the open d or f shell, so a state of lower energy, perhaps with a gap, may have been missed.", "The real crystal is a cubic inverse spinel, with Ni and Fe mixed on the octahedral sites. This is an ordered model of it, in Imma, whose a and b axes lie at 45° to the cube's."]}, "notes": ["This functional's exchange is a GGA's, which makes a magnetic insulator's gap far too narrow, or closes it. In our test rev-vdW-DF2 gave NiCl₂ 1.0 eV, where HSE06 gave 4.2."], "structure": {"cell": {"a": 5.842, "b": 5.896, "c": 8.233}, "sites": [["Ni", "4a", 0, 0, 0], ["Fe", "4c", 0.25, 0.25, 0.25], ["Fe", "4e", 0, 0.25, 0.6243], ["O", "8h", 0, 0.0109, 0.2478], ["O", "8i", 0.2398, 0.25, 0.0072]], "relaxed_in": "rev-vdW-DF2", "starting_structure": "a calculated one from the Materials Project", "before_relaxation": {"space_group": "Imma", "cell": {"a": 5.878, "b": 5.881, "c": 8.26}, "sites": [["Ni", "4a", 0, 0, 0], ["Fe", "4c", 0.25, 0.25, 0.25], ["Fe", "4e", 0, 0.25, 0.6225], ["O", "8h", 0, 0.0135, 0.2477], ["O", "8i", 0.2404, 0.25, 0.0084]]}}, "values": {"volume_Å3_per_atom": 10.13, "density_g_per_cm3": 5.49, "formation_energy_eV_per_atom": -1.278, "band_gap_eV": 0.0, "magnetic_order": "ferrimagnetic", "net_spin_moment_μB_per_formula_unit": 1.94, "largest_atomic_spin_moment_μB": 3.47}, "notes_on_the_results": {"notes": ["Relaxed NiFe₂O₄: space group Imma, 14 atoms in the primitive cell, 10.13 Å³ per atom, 5.49 g/cm³", "Neighbours: Ni has 6 O (4 at 2.03 and 2 at 2.04 Å) [NiO₆ octahedron]. Fe1 has 6 O (2 at 2.00 and 4 at 2.03 Å) [FeO₆ octahedron]. Fe2 has 4 O (2 at 1.86 and 2 at 1.87 Å) [FeO₄ tetrahedron]. O1 has 3 Fe (1 at 1.86 and 2 at 2.03 Å) and 1 Ni at 2.04 Å. O2 has 2 Fe at 1.87 and 2.00 Å and 2 Ni at 2.03 Å. The shortest Fe–Fe distance is 2.92 Å, Ni–Fe 2.92 Å and Ni–Ni 2.95 Å.", "Formation energy: −1.278 eV per atom, from ferromagnetic fcc Ni (space group Fm-3m), ferromagnetic bcc Fe (space group Im-3m) and O₂ molecules.", "Magnetism: ferrimagnetic, with a net moment of 1.94 μB per formula unit (μ₀M = 0.320 T). Spins are parallel out to 2.95 Å, and opposed in all of the Fe1–Fe2 pairs at 3.41 Å and in all of the Fe2–Ni pairs at 3.43 Å. The moments within atomic spheres, whose radii are about 0.4 of each atom's shortest bond and so grow with it, are Ni 1.35, Fe1 3.47, Fe2 −3.11, O1 0.10, O2 0.07 μB.", "This is the lowest state found from 30 collinear starts. On one structure close to the final one, rougher runs with fewer k-points give the states these energies in meV per Ni or Fe atom, by the share of pairs that are opposed: this order (none of Fe1–Fe1 at 2.92 Å, none of Fe1–Ni at 2.92 Å and all of Fe1–Fe2 at 3.41 Å), −190; none of Fe1–Fe1 at 2.92 Å, all of Fe1–Ni at 2.92 Å and all of Fe1–Fe2 at 3.41 Å, −42; Fe opposed to Ni (none of Fe1–Fe1 at 2.92 Å, all of Fe1–Ni at 2.92 Å and none of Fe1–Fe2 at 3.41 Å) (1.3 to 3.1 μB on Fe), 0; all of Fe1–Fe1 at 2.92 Å, half of Fe1–Ni at 2.92 Å and half of Fe1–Fe2 at 3.41 Å, +5.7. With each relaxed and with the full k-points, this state lies 75 meV per Ni or Fe atom below the state that parallel spins led to. Some spins of a parallel start turned over by themselves, so there is no relaxed parallel state to compare with. The list leaves out further states, from +41 up.", "Band gap (rev-vdW-DF2): none, as the valence and conduction bands overlap, by at least 0.28 eV. The density of states at the Fermi level, averaged over about 0.1 eV, is 0.12 per eV per atom. Its spin polarisation is 9%, in favour of the majority spin. It isn't a half-metal: the majority spin has a gap of 0.61 eV, but the Fermi level lies 0.14 eV below it."]}, "run_times": {"this_calculation": ["VASP, rev-vdW-DF2 single point, 30 runs (14 atoms): from 1.9 min (5×5×5 k-mesh, light settings) to 84 min (5×5×5 k-mesh, spin-polarised, light settings) on 16 vCPUs, summing to 8.6 h.", "VASP, rev-vdW-DF2 single point, 5 runs (28 atoms, 64 k-points, spin-polarised, light settings): 5.8 min to 1.7 h each on 32 vCPUs, summing to 3.4 h.", "The learned potential PET-OMat, finite-difference Hessian to precondition DFT's relaxation, 4 runs (14 atoms): 11 to 12 s each on 4 vCPUs, summing to 45 s.", "VASP, rev-vdW-DF2 relaxation, 4 runs (14 atoms, spin-polarised): from 25 min (144 k-points, 8 steps) to 2.4 h (5×5×5 k-mesh, 10 steps) on 16 vCPUs, summing to 4.5 h.", "VASP, rev-vdW-DF2 single point with band energies (14 atoms, 7×7×7 k-mesh, bands at 588 k-points, spin-polarised): 49 min on 16 vCPUs (Intel Xeon).", "Together these used 331 vCPU-hours."]}}